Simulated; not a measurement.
{"formula": "MgHgSe2", "space_group": "P2_1/m", "property": "Bader charges", "method": {"name": "r²SCAN+rVV10, with Bader's analysis of the density", "program": "our DFT code", "known_error": "In our tests on over 100 crystals, our DFT code's and VASP's mean charges of an element differed by 0.01 e in the median, and by about 0.3 e at most, in perchlorates, where our DFT code's match a calculation with all the electrons."}, "notes": ["Sites are numbered by element in the order of the structure's list, and are given only where an element's atoms differ by 0.05 e or more.", "A Bader charge is not an oxidation state: in a salt it's usually smaller, and in an alloy it also counts how the atoms share the space.", "Our own script averages the atoms' charges, and gives any maximum of the density on a bond between two like atoms of a non-metal or metalloid to those atoms.", "The values leave out spin–orbit coupling.", "The remaining notes are on the crystal's structure and ground state.", "Without spin–orbit coupling, a narrow gap in r²SCAN+rVV10 of a compound of Sb, Te, Hg or Tl can be too wide as well as too narrow."], "caution": "The crystal's structure or ground state is in some doubt; see the notes after the results.", "structure": {"cell": {"a": 4.024, "b": 6.781, "c": 7.113, "beta": 91.62}, "sites": [["Mg", "2a", 0, 0, 0], ["Hg", "2e", 0.3893, 0.25, 0.4735], ["Se", "2e", 0.5055, 0.25, 0.1281], ["Se", "2e", 0.9332, 0.25, 0.709]], "relaxed_in": "r²SCAN+rVV10", "starting_structure": "a calculated one from the Alexandria database"}, "values": {"mean_charges_e": {"Mg": 1.68, "Hg": 0.4, "Se": -1.04}, "charges_of_unlike_sites_e": {"Se1": -1.17, "Se2": -0.91}, "mean_basin_volumes_Å3": {"Mg": 6.2, "Hg": 25.6, "Se": 32.6}}, "ground_state": {"method": "r²SCAN+rVV10", "program": "our DFT code", "energy_above_hull_meV_per_atom": 52, "magnetic_order": "none"}, "notes_on_the_results": {"notes": ["The remaining notes are on the crystal's structure and ground state.", "Another structure of this formula, one from Alexandria in space group Pmn2_1, lies 18 meV per atom below the crystal."]}, "run_times": {"this_property": ["Our DFT code, r²SCAN+rVV10 single point with Bader charges (8 atoms, 192 k-points): 20 s on 4 vCPUs (AMD EPYC)."]}}